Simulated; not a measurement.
{"formula": "CaLaAl3O7", "space_group": "Cmm2", "property": "effective masses", "method": {"name": "r²SCAN without spin–orbit coupling or phonons, as the bare bands' conductivity masses, averaged over each edge's carriers at 300 K", "program": "The DFT code and BoltzTraP2 26.3.1", "known_error": "We have no test on bands as narrow as its holes', whose masses depend strongly on the functional, and whose real carriers often hop as small polarons, while in our tests the electrons' masses of 12 semiconductors were 8% off HSE06's."}, "notes": ["A carrier's mass is the harmonic mean over directions.", "The distance to the next band is the least at one k-point, among the states within 0.1 eV of the edge.", "Coordinates of k are in the reciprocal axes of the conventional cell.", "The remaining notes are on the crystal's structure and ground state.", "The gap in r²SCAN is typically 20 to 30% too narrow, by our tests."], "values": {"electron_mass_mₑ": 0.55, "electron_masses_by_direction_mₑ": {"along a": 0.53, "along c": 0.56, "along b": 0.56}, "electron_density_of_states_mass_mₑ": 0.53, "effective_density_of_conduction_states_at_300_K_per_cm3": 9.8e+18, "conduction_bottom_at": "Γ", "distance_to_the_next_conduction_band_eV": 0.43, "hole_mass_mₑ": 4.2, "hole_masses_by_direction_mₑ": {"along b": 2.9, "along c": 3.2, "along a": 19}, "hole_density_of_states_mass_mₑ": 6.6, "effective_density_of_valence_states_at_300_K_per_cm3": 4.2e+20, "valence_top_at": "zone-boundary point k = (0, 1, 0.5)", "distance_to_the_next_valence_band_eV": 0.0}, "structure": {"cell": {"a": 10.894, "b": 11.169, "c": 5.151}, "sites": [["Ca", "4d", 0.1588, 0, 0], ["La", "4e", 0, 0.3353, 0.0237], ["Al", "4c", 0.25, 0.25, 0.5251], ["Al", "4d", 0.3523, 0, 0.5559], ["Al", "4e", 0, 0.1396, 0.4767], ["O", "2a", 0, 0, 0.3288], ["O", "2b", 0, 0.5, 0.6917], ["O", "4d", 0.3586, 0, 0.2191], ["O", "4e", 0, 0.1406, 0.813], ["O", "8f", 0.1238, 0.2151, 0.3284], ["O", "8f", 0.2126, 0.3755, 0.7154]], "relaxed_in": "r²SCAN", "starting_structure": "a calculated one from the Alexandria database"}, "ground_state": {"method": "r²SCAN", "program": "dft", "energy_above_hull_meV_per_atom": 13, "magnetic_order": "none"}, "run_times": {"this_property": ["r²SCAN single point with band energies, 5 runs (24 atoms, 32 k-points): from 14 s (bands at 39 k-points) to 49 s (bands at 320 k-points) on 16 vCPUs (AMD EPYC), summing to 2.5 min.", "r²SCAN single point with band energies (24 atoms, 32 k-points, bands at 1 k-point): 15 s on 4 vCPUs (AMD EPYC).", "BoltzTraP2, band interpolation and Boltzmann transport (24 atoms, 7 bands, 279 irreducible k-points): 3 s on 4 vCPUs (AMD EPYC).", "Together these used 42 vCPU-minutes."]}}